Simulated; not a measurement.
{"subject": "A step of wet etching: the Si–O bond of Si(OH)–O at a corner of the cage Si₄O₆, whose other corners bear H, attacked in water by H₃O⁺ (hydrolysis), with 3 further water molecules", "context": "The cluster is a free molecule that stands for one site of SiO₂, with no lattice to hold it. The etchant is met in acid baths. Clusters and etchants are crossed systematically, so this needn't be a workable etch, and one step's rate isn't a film's etch rate.", "cluster_smiles": "O[Si:1]12O[SiH]3O[SiH](O[SiH](O3)[O:2]1)O2", "etchant_smiles": "[OH3+:3]", "numbered_atoms": "1 is the centre, 2 leaves it, and 3 or an atom like it attacks. Protons on N, O, S and halogens are free to move, so the names are of the starting forms.", "total_charge": 1, "method": {"search": "A learned potential (OrbMol-v2), with a correction for the solvent that we fitted to DFT, searched at random for the complexes, intermediates and saddles, with protons passing directly or by way of the other molecules. It kept only paths on which the named etchant breaks the named bond, though a water may bind the centre too, and which leave the cluster's other bonds whole. So an attack by another of the molecules, on another bond or on a capping group may be faster. Most of that search ran on a quicker network that we taught to copy the potential, which then refined the lowest. All structures are closed shells, so no path by way of radicals, or of the solid's own electrons and holes, was searched.", "structures_and_vibrations": "B3LYP-D4 in PySCF, in a C-PCM continuum of water with SMD's radii (but at least 2 Å for metals), then converged the lowest candidates, followed each saddle downhill to both its ends by relaxations in short steps, and gave the vibrations, by differences of its forces. Its basis is def2-SVP on H to F, and def2-TZVP on heavier atoms without the main groups' f functions, with diffuse functions on N, chalcogens and halogens. Every structure, vibration and energy here is from DFT or beyond. ", "energies": "Final energies are single points by PySCF, in the def2-TZVPD basis with density fitting, in SMD's continuum of water at 25 °C, with SMD18's radii for Br and I and at least 2 Å for each metal. Elements past Kr have def2's scalar-relativistic core potentials, and there is no other relativity, no spin–orbit coupling and no counterpoise correction. The second continuum is C-PCM, with 1.2 times the van der Waals radii (1.32 Å for H, and at least 2.4 Å for metals) and no surface tensions. The values in a vacuum are on the same structures. There most ions with two or more negative charges don't bind their last electrons, which only the basis holds in. CCSD(T) is a composite estimate of its basis limit in a vacuum, with ωB97M-V's solvation energy added: Hartree–Fock in quadruple zeta, MP2's correlation extrapolated from triple and quadruple zeta (both by PySCF), and Psi4's DLPNO-CCSD(T) less its local MP2 in triple zeta, with its normal cut-offs, but for a tight one on pairs and looser ones on triples. The bases are jun-cc-pV(n+d)Z for H, B to F and Al to Cl, cc-pwCVnZ for the d block, and aug-cc-pwCVnZ less its highest diffuse shell for the heavier p block, with core potentials from Cu on. The d block's outer cores and the heavier p block's d shells are correlated, and other cores are frozen. On 14 small reactions of ours, the local approximation was 0.014 eV (0.6% of their mean size) from canonical CCSD(T) on average, and at most 0.04 eV (3%), and bound every complex a little too weakly.", "charges_and_bond_orders": "Charges, Wiberg's bond orders (both in intrinsic atomic orbitals) and frontier levels are ωB97M-V's in SMD. Atoms are numbered by their lines in that point's own structure, and angles are in degrees.", "free_energies": "A free energy adds to each method's energy the zero-point and thermal terms of a rigid rotor and harmonic oscillator, with Grimme's free-rotor entropy for soft modes, at 1 mol/L. Each state is the lowest arrangement that was found for it, with no symmetry number or entropy of conformers, so values are for one bond. Changes of conformer and of hydrogen bonds, the moves of protons away from an intermediate's centre or within the reactants' and products' complexes, and a metal's uptake of water are all taken to be fast.", "barriers_and_rates": "The barrier is the largest rise in free energy along the path, from the separate reactants, their complex, or any intermediate that is reached before that rise's top. B3LYP-D4, with estimated thermal terms, judges which minima off the path are so reached. But where such a minimum seemed deep enough to raise the barrier, and its way in lay within about 30 kJ/mol of that top, ωB97M-V at 25 °C settles it for all methods. Every method's barrier is along the path that is lowest by ωB97M-V, which needn't be its own lowest. Rates are Eyring's, with no tunnelling or recrossing. The continuum is that of pure water at 25 °C at every temperature, which is a rough stand-in for a hot or concentrated bath, and its own entropy is counted in the energy. Bringing molecules together costs a gas's entropy here, so a barrier from the separate reactants probably grows too fast with temperature, by roughly 15 kJ/mol in 100 K, and these rates give no reliable activation energy."}, "known_errors": "These calculations missed their check against measurements, in every method. On 31 measured rates of molecules in water, ωB97M-V's barriers are 13 kJ/mol (17%) off on average, which is over a hundredfold in rate. It orders 49 of 53 clearly different pairs of molecules' rates rightly, but its differences are about as far off as the measured ones are large. Against 19 etch rates of Si, Ge and their compounds, each taken as one site's barrier, it's 27 kJ/mol (30%) off, and orders only 16 of 21 clear pairs rightly, so it doesn't predict selectivities. Its 22 activation energies are 30 kJ/mol (51%) too low on average. No molecule tested an oxidation, fluoride's attack on Si, or any bond of Si or Ge but Si–O, and nothing tested HfO₂, ZrO₂, a low-k film or any III–V compound but AlN. For Si–O bonds, ωB97M-V's barriers are 13 kJ/mol (19%) too high on average for four methylsiloxanes with H₃O⁺ and OH⁻, but 30 (30%) too low against six etch rates of silica. H₃O⁺ has to stay beside the bond, and one of its own few waters attacks, so its barrier is probably higher than in a bath. Water's own path also runs in such a bath, so a barrier above water's doesn't mean that this etchant slows the step. In our own tests, three new searches in place of the one, with an earlier and less thorough way of following them up, moved 102 barriers by 4 kJ/mol (6%) on average, 13 of them by over 10, and by at most 26. Converging and vibrating the structures again in a triple-zeta basis on every atom moved 21 smaller cases' barriers by 1.2 kJ/mol (1.4%) on average, and by at most 4. The forces leave out the grid's response. Adding it, on a finer grid, moved 34 structures' free energies by 0.3 kJ/mol on average (0.4% of a typical barrier), and by at most 3.", "separate_reactants": {"about": "The zero of every level is the cluster alone at 1 mol/L, and the etchant together with its waters at 1 mol/L, each in the continuum.", "cluster": {"centre": "Si2", "centre's_charge": 1.95, "centre's_neighbours": [{"atoms": "Si2–O10", "group": "O(Si), which leaves", "length_ang": 1.654, "bond_order": 0.69, "charge": -1.02, "hydrogen_bonds_accepted": 0}, {"atoms": "Si2–O1", "group": "OH", "length_ang": 1.6, "bond_order": 0.84, "charge": -0.88, "hydrogen_bonds_accepted": 0, "angle_from_the_leaving_atom": 115}, {"atoms": "Si2–O3", "group": "O(Si)", "length_ang": 1.649, "bond_order": 0.7, "charge": -1.01, "hydrogen_bonds_accepted": 0, "angle_from_the_leaving_atom": 105}, {"atoms": "Si2–O11", "group": "O(Si)", "length_ang": 1.654, "bond_order": 0.69, "charge": -1.02, "hydrogen_bonds_accepted": 0, "angle_from_the_leaving_atom": 105}], "highest_filled_eV": -12.014, "lowest_empty_eV": 0.717}, "etchant_with_its_waters": {"molecules": "H₃O⁺ + 3 H₂O", "highest_filled_eV": -12.24, "imaginary_modes_counted_as_real_per_cm": ["30i"]}}, "mechanism": "associative: the centre takes a new group, and the bond breaks afterwards", "lowest_path_found": [{"point": "the reactants' complex", "molecules": "Si₄H₄O₇ + H₃O⁺ + 3 H₂O", "energy_without_thermal_terms_by_ωB97M-V_kJ_per_mol": -36.1, "centre": "Si2", "centre's_charge": 1.93, "centre's_neighbours": [{"atoms": "Si2–O10", "group": "O(Si), which leaves", "length_ang": 1.653, "bond_order": 0.69, "charge": -1.01, "hydrogen_bonds_accepted": 0}, {"atoms": "Si2–O1", "group": "OH", "length_ang": 1.592, "bond_order": 0.87, "charge": -0.9, "hydrogen_bonds_accepted": 0, "angle_from_the_leaving_atom": 115}, {"atoms": "Si2–O3", "group": "O(Si)", "length_ang": 1.667, "bond_order": 0.66, "charge": -1.01, "hydrogen_bonds_accepted": 1, "angle_from_the_leaving_atom": 104}, {"atoms": "Si2–O11", "group": "O(Si)", "length_ang": 1.65, "bond_order": 0.71, "charge": -1.01, "hydrogen_bonds_accepted": 0, "angle_from_the_leaving_atom": 105}]}, {"point": "saddle 1", "what": "Between the two ends of its descents, Si2–O15 forms.", "unstable_mode_per_cm": "98i", "that_mode_mostly_changes": ["Si2–O15"], "free_energy_at_25_C_kJ_per_mol": {"ωB97M-V": 67.4, "PBE0-D3(BJ)": 68.6, "r²SCAN-D4": 66.5, "LC-ωPBE-D3(BJ)": 72.1, "ωB97M-V in C-PCM": 74.6}, "energy_without_thermal_terms_by_ωB97M-V_kJ_per_mol": -3.8, "centre": "Si2", "centre's_charge": 1.91, "centre's_neighbours": [{"atoms": "Si2–O10", "group": "O(Si), which leaves", "length_ang": 1.665, "bond_order": 0.67, "charge": -1.0, "hydrogen_bonds_accepted": 1}, {"atoms": "Si2–O1", "group": "OH", "length_ang": 1.63, "bond_order": 0.77, "charge": -0.84, "hydrogen_bonds_accepted": 1, "angle_from_the_leaving_atom": 118}, {"atoms": "Si2–O3", "group": "O(Si)", "length_ang": 1.651, "bond_order": 0.7, "charge": -1.0, "hydrogen_bonds_accepted": 0, "angle_from_the_leaving_atom": 108}, {"atoms": "Si2–O11", "group": "O(Si)", "length_ang": 1.681, "bond_order": 0.66, "charge": -1.02, "hydrogen_bonds_accepted": 0, "angle_from_the_leaving_atom": 101}, {"atoms": "Si2–O15", "group": "OH₂", "length_ang": 2.472, "bond_order": 0.15, "charge": -0.75, "hydrogen_bonds_accepted": 0, "angle_from_the_leaving_atom": 81}]}, {"point": "intermediate 1", "what": "an adduct", "molecules": "Si₄H₆O₈ + H₃O⁺ + 2 H₂O", "free_energy_at_25_C_kJ_per_mol": {"ωB97M-V": 59.7, "PBE0-D3(BJ)": 56.9, "r²SCAN-D4": 54.0, "LC-ωPBE-D3(BJ)": 57.5, "ωB97M-V in C-PCM": 71.9}, "energy_without_thermal_terms_by_ωB97M-V_kJ_per_mol": -9.6, "centre": "Si2", "centre's_charge": 1.88, "centre's_neighbours": [{"atoms": "Si2–O10", "group": "O(Si), which leaves", "length_ang": 1.708, "bond_order": 0.6, "charge": -0.99, "hydrogen_bonds_accepted": 1}, {"atoms": "Si2–O1", "group": "OH", "length_ang": 1.644, "bond_order": 0.78, "charge": -0.89, "hydrogen_bonds_accepted": 0, "angle_from_the_leaving_atom": 122}, {"atoms": "Si2–O3", "group": "O(Si)", "length_ang": 1.679, "bond_order": 0.66, "charge": -1.02, "hydrogen_bonds_accepted": 0, "angle_from_the_leaving_atom": 107}, {"atoms": "Si2–O11", "group": "O(Si)", "length_ang": 1.741, "bond_order": 0.59, "charge": -1.03, "hydrogen_bonds_accepted": 0, "angle_from_the_leaving_atom": 95}, {"atoms": "Si2–O13", "group": "OH₂", "length_ang": 1.938, "bond_order": 0.37, "charge": -0.68, "hydrogen_bonds_accepted": 0, "angle_from_the_leaving_atom": 88}]}, {"point": "saddle 2", "what": "Between the two ends of its descents, Si2–O10 breaks, H20 moves from O12 to O10 and H23 moves from O13 to O14.", "unstable_mode_per_cm": "465i", "that_mode_mostly_changes": ["O12–H20", "O10–H20"], "free_energy_at_25_C_kJ_per_mol": {"ωB97M-V": 67.9, "PBE0-D3(BJ)": 66.0, "r²SCAN-D4": 60.9, "LC-ωPBE-D3(BJ)": 66.3, "ωB97M-V in C-PCM": 71.1}, "energy_without_thermal_terms_by_ωB97M-V_kJ_per_mol": 7.3, "centre": "Si2", "centre's_charge": 1.89, "centre's_neighbours": [{"atoms": "Si2–O10", "group": "OH(Si), which leaves", "length_ang": 1.941, "bond_order": 0.4, "charge": -0.9, "hydrogen_bonds_accepted": 0}, {"atoms": "Si2–O1", "group": "OH", "length_ang": 1.618, "bond_order": 0.82, "charge": -0.89, "hydrogen_bonds_accepted": 0, "angle_from_the_leaving_atom": 92}, {"atoms": "Si2–O3", "group": "O(Si)", "length_ang": 1.663, "bond_order": 0.67, "charge": -1.02, "hydrogen_bonds_accepted": 0, "angle_from_the_leaving_atom": 91}, {"atoms": "Si2–O11", "group": "O(Si)", "length_ang": 1.666, "bond_order": 0.67, "charge": -1.01, "hydrogen_bonds_accepted": 0, "angle_from_the_leaving_atom": 90}, {"atoms": "Si2–O13", "group": "OH₂", "length_ang": 1.856, "bond_order": 0.42, "charge": -0.69, "hydrogen_bonds_accepted": 0, "angle_from_the_leaving_atom": 175}], "other_changing_bonds": [{"atoms": "O10–H20", "length_ang": 1.171, "bond_order": 0.45}, {"atoms": "O12–H20", "length_ang": 1.248, "bond_order": 0.38}, {"atoms": "O13–H23", "length_ang": 1.023, "bond_order": 0.65}, {"atoms": "O14–H23", "length_ang": 1.548, "bond_order": 0.17}]}, {"point": "the products' complex", "molecules": "Si₄H₆O₈ + H₃O⁺ + 2 H₂O", "energy_without_thermal_terms_by_ωB97M-V_kJ_per_mol": -84.9, "centre": "Si2", "centre's_charge": 1.96, "centre's_neighbours": [{"atoms": "Si2–O10", "group": "OH(Si), which leaves", "length_ang": 4.3, "bond_order": 0, "charge": -0.89, "hydrogen_bonds_accepted": 1}, {"atoms": "Si2–O1", "group": "OH", "length_ang": 1.618, "bond_order": 0.79, "charge": -0.9, "hydrogen_bonds_accepted": 0}, {"atoms": "Si2–O3", "group": "O(Si)", "length_ang": 1.643, "bond_order": 0.71, "charge": -1.01, "hydrogen_bonds_accepted": 0}, {"atoms": "Si2–O11", "group": "O(Si)", "length_ang": 1.645, "bond_order": 0.7, "charge": -1.01, "hydrogen_bonds_accepted": 0}, {"atoms": "Si2–O15", "group": "OH", "length_ang": 1.629, "bond_order": 0.74, "charge": -0.88, "hydrogen_bonds_accepted": 1}]}], "barrier": {"range_over_the_methods_kJ_per_mol": 8.1, "that_range_as_percent_of_ωB97M-V's_barrier": 12, "by_ωB97M-V_it_runs": "from the separate reactants to saddle 2", "its_parts_by_ωB97M-V_kJ_per_mol": {"energy_in_a_vacuum": -28.1, "the_continuum": 35.4, "zero_point_energy": 3.4, "thermal_enthalpy": -2.6, "minus_T_times_entropy": 59.7}, "the_same_rise_by_the_structures'_B3LYP-D4_kJ_per_mol": 60.4}, "rates": [{"celsius": 25, "barrier_by_ωB97M-V_kJ_per_mol": 67.9, "log10_of_the_rate_per_second_with_1_mol_per_L_of_etchant": {"ωB97M-V": 0.9, "PBE0-D3(BJ)": 0.8, "r²SCAN-D4": 1.1, "LC-ωPBE-D3(BJ)": 0.2, "ωB97M-V in C-PCM": -0.3}, "log10_of_the_dilute_rate_constant_from_the_separate_reactants_by_ωB97M-V_L_per_mol_s": 0.9}, {"celsius": 80, "barrier_by_ωB97M-V_kJ_per_mol": 78.8, "log10_of_the_rate_per_second_with_1_mol_per_L_of_etchant": {"ωB97M-V": 1.2, "PBE0-D3(BJ)": 1.1, "r²SCAN-D4": 1.4, "LC-ωPBE-D3(BJ)": 0.6, "ωB97M-V in C-PCM": 0.2}}, {"celsius": 160, "barrier_by_ωB97M-V_kJ_per_mol": 94.6, "log10_of_the_rate_per_second_with_1_mol_per_L_of_etchant": {"ωB97M-V": 1.6, "PBE0-D3(BJ)": 1.4, "r²SCAN-D4": 1.7, "LC-ωPBE-D3(BJ)": 1.0, "ωB97M-V in C-PCM": 0.7}}], "net_reaction": {"about": "That bond's reaction with the neutral reagent, between separate molecules in the continuum with no explicit water, each at 1 mol/L but for water, which is pure. Against eight measured equilibria, ωB97M-V's net reactions are 28 kJ/mol (109%) too favourable for the four in which HF replaces a borate's OH, and 6 (47%) off on average for the rest.", "smiles": "O + O[Si]12O[SiH]3O[SiH](O[SiH](O3)O1)O2 >> O[SiH]1O[SiH]2O[SiH](O1)O[Si](O)(O)O2", "free_energy_at_25_C_kJ_per_mol": {"ωB97M-V": -45.3, "PBE0-D3(BJ)": -48.8, "r²SCAN-D4": -52.0, "LC-ωPBE-D3(BJ)": -43.7, "CCSD(T)": -46.7, "ωB97M-V in C-PCM": -47.3}, "energy_without_thermal_terms_by_ωB97M-V_kJ_per_mol": -74.3}, "other_saddles_or_held_points": {"about": "These are the structures' own B3LYP-D4 energies, with no thermal terms, above the reactants' complex. None is on the paths above.", "list": [{"between": ["the products' complex", "an adduct"], "is_a_saddle": true, "energy_kJ_per_mol": 54.6, "changing_bonds_ang": ["O–H 1.38", "O–H 1.90", "O–H 1.08"]}, {"between": ["intermediate 1", "an adduct"], "is_a_saddle": true, "energy_kJ_per_mol": 54.6, "changing_bonds_ang": ["O–H 1.40", "O–H 1.08"]}, {"between": ["the reactants' complex", "the products' complex"], "is_a_saddle": true, "energy_kJ_per_mol": 73.3, "changing_bonds_ang": ["Si–O 2.63", "O–H 1.47", "O–H 1.05"]}]}, "starts_in_the_search": 9441, "series": ["SiOH with three bridges to a siloxane cage, in which what changes is the cage", "SiR with three bridges to the cage Si₄O₆, in which what changes is the group R on the centre", "Si(OH)–O at a corner of the cage Si₄O₆, whose other corners bear H with each etchant"], "structures_ang": {"the separate cluster": ["O -0.024 -1.476 2.688", "Si -0.026 -0.721 1.277", "O 0.973 0.590 1.333", "Si 1.116 1.520 -0.035", "O 1.568 0.453 -1.224", "Si 0.613 -0.879 -1.489", "O -0.903 -0.265 -1.765", "Si -1.562 0.739 -0.619", "O -0.441 1.946 -0.420", "O -1.494 -0.132 0.792", "O 0.506 -1.619 -0.007", "H -0.549 -2.275 2.850", "H 2.018 2.651 0.117", "H 1.099 -1.751 -2.548", "H -2.894 1.219 -0.951"], "the reactants' complex": ["O -0.158 1.173 2.198", "Si 0.663 0.076 1.386", "O -0.259 -1.191 0.818", "Si 0.502 -2.407 -0.026", "O 1.700 -2.932 0.987", "Si 2.778 -1.815 1.578", "O 3.398 -1.087 0.223", "Si 2.348 -0.396 -0.859", "O 1.285 -1.615 -1.259", "O 1.442 0.653 0.046", "O 1.831 -0.654 2.292", "O -2.945 -0.625 0.261", "O -1.245 3.058 0.646", "O -2.176 1.350 -1.146", "O -0.348 0.474 -2.735", "H -0.592 1.922 1.703", "H -0.401 -3.454 -0.479", "H 3.786 -2.378 2.463", "H 3.001 0.211 -2.007", "H -3.488 -0.370 1.025", "H -2.092 -0.936 0.632", "H -2.522 0.562 -0.571", "H -1.960 3.597 1.024", "H -0.581 3.693 0.328", "H -1.439 1.000 -1.765", "H -1.789 2.034 -0.517", "H -0.117 -0.458 -2.579", "H -0.623 0.517 -3.665"], "saddle 1": ["O 1.072 0.281 -1.598", "Si -0.291 -0.391 -1.010", "O -0.554 -2.020 -1.064", "Si -2.052 -2.614 -0.690", "O -3.089 -1.889 -1.760", "Si -3.059 -0.228 -1.834", "O -3.397 0.263 -0.280", "Si -2.397 -0.281 0.922", "O -2.414 -1.932 0.782", "O -0.868 0.172 0.447", "O -1.477 0.163 -2.065", "O 2.474 1.947 -0.013", "O 0.469 2.497 1.424", "O 3.698 0.235 1.477", "O 1.483 -1.287 0.461", "H 0.976 0.722 -2.460", "H -2.123 -4.068 -0.694", "H -3.970 0.325 -2.826", "H -2.747 0.205 2.249", "H 2.048 1.338 -0.680", "H 1.682 2.266 0.587", "H 3.047 1.344 0.575", "H -0.014 3.300 1.171", "H -0.113 1.749 1.174", "H 3.754 0.462 2.420", "H 4.589 -0.054 1.221", "H 1.072 -1.750 1.206", "H 2.203 -0.756 0.859"], "intermediate 1": ["O -0.163 -0.311 -2.987", "Si -0.341 -0.717 -1.404", "O 0.269 -2.052 -0.589", "Si -0.433 -2.635 0.777", "O -1.963 -3.105 0.351", "Si -2.880 -1.947 -0.421", "O -2.993 -0.708 0.693", "Si -1.561 -0.035 1.165", "O -0.652 -1.297 1.744", "O -0.792 0.436 -0.229", "O -1.943 -1.365 -1.616", "O 0.111 2.913 -0.398", "O 1.470 -0.040 -1.278", "O 2.394 0.154 1.207", "O 2.088 2.830 1.017", "H -0.949 -0.493 -3.524", "H 0.335 -3.688 1.429", "H -4.187 -2.447 -0.832", "H -1.708 1.058 2.117", "H 0.366 3.114 -1.317", "H 1.912 3.242 1.879", "H -0.269 1.983 -0.387", "H 1.656 0.807 -1.717", "H 1.846 0.009 -0.351", "H 2.254 1.866 1.192", "H 1.818 -0.274 1.863", "H 1.031 2.902 0.251", "H 3.283 -0.202 1.367"], "saddle 2": ["O 1.430 -0.190 -1.419", "Si 0.676 -0.011 0.001", "O 0.291 -1.314 0.959", "Si -0.954 -1.345 2.030", "O -0.915 0.131 2.789", "Si -1.002 1.508 1.862", "O -2.381 1.318 0.961", "Si -2.478 -0.052 0.038", "O -2.323 -1.309 1.095", "O -1.067 -0.064 -0.852", "O 0.241 1.390 0.792", "O -1.332 0.651 -3.146", "O 2.360 0.187 0.756", "O 2.406 0.687 3.275", "O 0.566 -1.020 -3.915", "H 1.004 -0.513 -2.244", "H -0.915 -2.472 2.951", "H -0.989 2.736 2.644", "H -3.677 -0.114 -0.787", "H -1.168 0.319 -1.954", "H -0.668 0.092 -3.638", "H -1.069 1.578 -3.273", "H 2.412 0.349 1.764", "H 3.050 -0.448 0.500", "H 3.249 0.494 3.715", "H 1.741 0.176 3.766", "H 1.227 -0.827 -4.599", "H 0.286 -1.937 -4.072"], "the products' complex": ["O -2.956 2.016 -0.669", "Si -1.791 0.940 -0.350", "O -2.258 -0.618 -0.584", "Si -2.111 -1.930 0.402", "O -2.175 -1.312 1.937", "Si -1.058 -0.150 2.325", "O 0.399 -0.854 2.037", "Si 0.822 -2.028 0.952", "O -0.585 -2.526 0.246", "O 1.814 -1.400 -0.180", "O -1.296 1.042 1.215", "O 3.076 0.983 0.330", "O 1.530 2.660 -0.591", "O 0.745 -0.683 -2.537", "O -0.558 1.297 -1.354", "H -3.725 2.091 -0.083", "H -3.128 -2.937 0.130", "H -1.178 0.342 3.690", "H 1.495 -3.120 1.651", "H 1.374 -0.407 -3.225", "H 2.672 0.090 0.190", "H 1.451 -1.172 -1.081", "H 1.280 3.306 0.094", "H 2.210 1.927 -0.149", "H 0.687 2.178 -0.879", "H 0.192 -1.368 -2.947", "H 3.183 1.078 1.291", "H -0.111 0.556 -1.859"]}, "run_times": ["search by a learned potential (OrbMol-v2) plus a model of solvation (28 atoms): 925 s on 32 vCPUs (Intel Xeon).", "convergence of saddles, with the descents to their ends, by B3LYP-D4 in C-PCM water, in PySCF, 5 runs (28 atoms): 617 to 3,025 s each on 16 vCPUs (AMD EPYC, Intel Xeon).", "relaxation of the lowest candidates by B3LYP-D4 in C-PCM water, in PySCF, 4 runs (28 atoms): 75 to 745 s each on 16 vCPUs (AMD EPYC, Intel Xeon).", "vibrations by B3LYP-D4 in C-PCM water, in PySCF, 5 runs (28 atoms): 811 to 1,146 s each on 32 vCPUs (AMD EPYC, Intel Xeon).", "def2-TZVPD single points in PySCF, in four functionals in SMD water, and in ωB97M-V also in C-PCM and a vacuum, 10 runs (28 atoms): 862 to 1,023 s each on 8 vCPUs (AMD EPYC, Intel Xeon).", "search by a learned potential (OrbMol-v2) plus a model of solvation, 3 runs (13 to 18 atoms): 98 to 310 s each on 16 vCPUs (AMD EPYC).", "relaxation of the lowest candidates by B3LYP-D4 in C-PCM water, in PySCF, 2 runs (15 to 18 atoms): 135 to 273 s each on 8 vCPUs (AMD EPYC).", "vibrations by B3LYP-D4 in C-PCM water, in PySCF, 2 runs (15 to 18 atoms): 245 to 439 s each on 16 vCPUs (AMD EPYC).", "relaxation of the lowest candidates by B3LYP-D4 in C-PCM water, in PySCF, 2 runs (3 to 13 atoms): 17 to 107 s each on 4 vCPUs (AMD EPYC).", "vibrations by B3LYP-D4 in C-PCM water, in PySCF, 2 runs (3 to 13 atoms): 7 to 149 s each on 4 vCPUs (AMD EPYC, Intel Xeon).", "search by a learned potential (OrbMol-v2) plus a model of solvation (3 atoms): 10 s on 4 vCPUs (AMD EPYC).", "def2-TZVPD single points in PySCF, in four functionals in SMD water, and in ωB97M-V also in C-PCM and a vacuum, 4 runs (3 to 18 atoms): 18 to 625 s each on 4 vCPUs (AMD EPYC, Intel Xeon)."]}